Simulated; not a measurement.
{"formula": "Zr2Pd2AlBi", "space_group": "I-42d", "property": "refractive index and optical absorption", "method": {"name": "r²SCAN by independent particles, moved to HSE06's gap, without excitons, local fields, phonons or spin–orbit coupling", "program": "dft", "known_error": "In our tests on 54 crystals with direct gaps over 1.2 eV, it missed the refractive index measured below the gap by 3% on average, while Abbe numbers were about a quarter too high, and absorption near the edge was often only half the measured."}, "notes": ["If p, d or f levels of Bi form a band edge, spin–orbit coupling mixes them, which can brighten a weak or forbidden transition, though not one that parity forbids, and can shrink the spread between polarisations.", "The onsets share the error of HSE06's gap. In our tests on nine compounds of Pd, Pt or Ir without moments, none an oxide, fluoride or chloride, HSE06 missed the measured gap by 0.3 eV on average, either way.", "The remaining notes are on the crystal's structure and ground state.", "In an intermetallic compound, boride, carbide or silicide of a transition metal, the gap in r²SCAN can be too wide as well as too narrow."], "structure": {"cell": {"a": 6.343, "c": 12.669}, "sites": [["Zr", "8c", 0, 0, 0.2448], ["Pd", "8d", 0.2329, 0.25, 0.125], ["Al", "4a", 0, 0, 0], ["Bi", "4b", 0, 0, 0.5]], "relaxed_in": "r²SCAN", "starting_structure": "a calculated one from the Open Quantum Materials Database"}, "values": {"refractive_index_at_long_wavelengths": 4.48, "electronic_permittivity": 20.1, "refractive_index_at_589_nm": 5.38, "refractive_index_at_589_nm_by_polarisation": {"across c": 5.26, "along c": 5.64}, "birefringence_at_long_wavelengths": 0.039, "birefringence_at_589_nm": 0.38, "abbe_number": null, "onset_of_direct_absorption_at_1_per_μm_eV": 0.91, "onset_above_band_gap_eV": 0.21, "onset_of_direct_absorption_at_10_per_μm_eV": 1.41, "direct_absorption_at_589_nm_per_μm": 48, "efficiency_of_an_ideal_solar_cell_0.5_μm_thick_by_direct_absorption_percent": 19.6}, "ground_state": {"method": "r²SCAN", "program": "dft", "energy_above_hull_meV_per_atom": 13, "magnetic_order": "none"}, "notes_on_the_results": {"notes": ["Every transition is moved up by 0.09 eV, which makes the least direct gap 0.70 eV, as in HSE06. That is also its band gap.", "The transition across r²SCAN's least direct gap, at Γ, is forbidden or nearly so: its Kane energy 2|p|²/m is under 0.01 eV. The first transition at that point whose mean Kane energy is 1 eV or more lies 1.16 eV higher.", "Some polarisation reaches 1 per μm at 0.87 eV, and at 0.97 eV all of them do, a spread of 0.10 eV. By axis, it is first reached at 0.97 eV across c and 0.87 eV along c.", "Up to 8 eV, the mean ε₂, smoothed, has peaks of 27 at 2.3 eV and 10 at 5.4 eV.", "Light of 589 nm lies above the direct gap, so the index there is the real part of a complex one, which we haven't tested and which can change fast with the wavelength. The mean index doesn't rise from 656 nm to 486, where it is 5.37 and 4.38, so it has no Abbe number.", "Sunlight (AM1.5G) offers 60.6 mA/cm² above the band gap of 0.70 eV, of which a film 500 nm thick on a mirror, with no reflection at its front, absorbs 50.7. With only the radiative loss of a perfect absorber with that gap, a film's efficiency would be 19.6%."]}, "run_times": {"this_property": ["HSE06 single point with band energies (12 atoms, 75 k-points, bands at 6 k-points): 69 s on 16 vCPUs (AMD EPYC).", "r²SCAN single point with independent-particle optics, 2 runs (12 atoms, 147 k-points): 33 s (1 k-point for the optics, 58 empty bands) and 10 min (89 empty bands) on 4 vCPUs (AMD EPYC).", "Together these used 61 vCPU-minutes."]}}